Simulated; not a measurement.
{"formula": "ZnGaAsS", "space_group": "R3m", "property": "point defect", "of": {"defect": "Li on Zn's site"}, "method": {"name": "HSE06 supercell at one k-point, with the atoms held where r²SCAN left them after a search in PBEsol, and corrected for its size", "program": "VASP 6.6.1, with our DFT code for the band gap and the permittivities, and pydefect 0.10.1 for the correction"}, "notes": ["Charges from +1 to −1 were calculated, in a supercell of 48 atoms whose images lie 10.4 Å apart. There, at one mean-value k-point, away from Γ, VASP relaxed ten defect structures with PBEsol, and then, with r²SCAN, the best at each charge that the defect held. A relaxation stops, often at its first step in the second functional, once it is predicted to gain under 4 meV more in the first or 8 meV in the second, and that gain is counted. One that runs out of steps may have up to 50 meV left. The size correction (after Kumagai and Oba) uses a static permittivity of 10.7 to 11.1 by axis.", "Only the nearest neighbours are listed, so longer bonds may be left out.", "A shallow level's depth isn't the hybrid's own, since the model takes its mass and permittivity from the study in r²SCAN.", "The remaining notes are on the crystal's structure and ground state.", "The gap in r²SCAN is typically 20 to 30% too narrow, by our tests."], "caution": "Some of these results are doubtful; see the notes after them.", "structure": {"cell": {"a": 3.922, "c": 19.163}, "sites": [["Zn", "3a", 0, 0, 0], ["Ga", "3a", 0, 0, 0.4974], ["As", "3a", 0, 0, 0.8732], ["S", "3a", 0, 0, 0.3748]], "relaxed_in": "r²SCAN", "starting_structure": "a calculated one, made by putting other elements into a structure from the Materials Project or the Crystallography Open Database and relaxing it with the learned potential PET-OMat"}, "values": {"host_band_gap_eV": 1.92, "stable_charges": [0, -1], "transition_levels": [{"charges": "0/-1", "above_valence_band_eV": 0.04, "below_conduction_band_eV": 1.87, "kind": "shallow acceptor"}]}, "ground_state": {"method": "r²SCAN", "program": "our DFT code", "energy_above_hull_meV_per_atom": 40, "magnetic_order": "none"}, "notes_on_the_results": {"notes": ["VASP then ran HSE06 on two of the defect's structures and on the perfect cell, with the atoms held. Those are the states that were stable in r²SCAN or might become so, and the hybrid hasn't tested any other charge. The valence-band top is the perfect cell's highest level, moved by r²SCAN's step from its k-point to the true top, and the gap of 1.9 eV is HSE06's by our DFT code.", "As the Fermi level rises through the gap, the defect's charge goes from 0 to −1. (0/−1) is shallow: no deeper state of its hole was found, and a hydrogen-like model with a calculated band mass of 0.39 free-electron masses binds it by roughly 0.045 eV. No positive state was found to be stable in the gap.", "Counting from the valence-band top, the study from r²SCAN's energies, in the same gap, has (0/−1) shallow, about 0.045 eV from the valence-band top by a hydrogen-like model.", "At a charge of −1, it has 3 S at 2.41 to 2.45 Å and 1 As at 2.52 Å, where Zn had 3 S at 2.40 Å and 1 As at 2.43 Å.", "In HSE06 some of the charge is in a band at a charge of 0, so that state is left out.", "These further numbers aren't settled. A state at a charge of 0 isn't counted, since some of the charge is in a band. If it is counted, then by HSE06's own states, at 0 and −1, (0/−1) lies 0.02 eV above the valence-band top. The energy of so spread a hole depends on the cell. At its one k-point, the perfect crystal's highest filled level lies 0.36 eV below the valence-band top, and the hole gains up to 0.13 eV by exchange with itself."], "on_the_method": {"known_error": "Only two deep acceptors' levels were checked, which were 0.06 and 0.13 eV deeper than measured."}}, "run_times": {"this_property": ["Our DFT code, r²SCAN single point (4 atoms, 108 k-points): 7 s on 4 vCPUs (Intel Xeon).", "Our DFT code, HSE06 single point with band energies (4 atoms, 196 k-points, bands at 1 k-point): 32 s on 16 vCPUs (AMD EPYC).", "Our DFT code, r²SCAN single point with band energies (4 atoms, 256 k-points, bands at 4 k-points): 6 s on 4 vCPUs (AMD EPYC).", "Our DFT code, r²SCAN DFPT Γ-point phonons, permittivity and Born charges with their ground state (4 atoms, 256 k-points, 864-point k-mesh for the density and further k-points of its own for the field's response): 91 s on 4 vCPUs (AMD EPYC).", "pydefect, finite-size charge corrections, 10 runs: 2 to 3 s each on 4 vCPUs, summing to 24 s.", "Its runs, timed or not, include those on the perfect crystal, and the semilocal search for the defect's structures."]}}